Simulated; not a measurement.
{"formula": "Rb2BaPbSb2", "space_group": "Pmc2_1", "property": "Bader charges", "method": {"name": "r²SCAN+rVV10, with Bader's analysis of the density", "program": "our DFT code", "known_error": "In our tests on over 100 crystals, our DFT code's and VASP's mean charges of an element differed by 0.01 e in the median, and by about 0.3 e at most, in perchlorates, where our DFT code's match a calculation with all the electrons."}, "notes": ["Sites are numbered by element in the order of the structure's list, and are given only where an element's atoms differ by 0.05 e or more.", "A Bader charge is not an oxidation state: in a salt it's usually smaller, and in an alloy it also counts how the atoms share the space.", "Our own script averages the atoms' charges, and gives any maximum of the density on a bond between two like atoms of a non-metal or metalloid to those atoms.", "The values leave out spin–orbit coupling.", "The remaining notes are on the crystal's structure and ground state.", "The ground state's two gaps alone don't show whether spin–orbit coupling has inverted the bands.", "Without spin–orbit coupling, the gap in r²SCAN+rVV10 of a compound of Pb, Bi or Po can be far wider than the real one, as it is in PbTe and Bi₂Te₃.", "With spin–orbit coupling a gap in r²SCAN+rVV10 is usually too narrow, unless the bands are inverted, so it needn't be nearer the real one than the gap without."], "structure": {"cell": {"a": 4.864, "b": 10.181, "c": 9.743}, "sites": [["Rb", "2a", 0, 0.1922, 0], ["Rb", "2b", 0.5, 0.0847, 0.3184], ["Ba", "2a", 0, 0.439, 0.4212], ["Pb", "2b", 0.5, 0.2934, 0.7351], ["Sb", "2a", 0, 0.1507, 0.6006], ["Sb", "2b", 0.5, 0.4271, 0.1436]], "relaxed_in": "r²SCAN+rVV10", "starting_structure": "a calculated one from the Alexandria database"}, "values": {"mean_charges_e": {"Rb": 0.71, "Ba": 1.28, "Pb": -0.02, "Sb": -1.34}, "charges_of_unlike_sites_e": {"Sb1": -1.25, "Sb2": -1.43}, "mean_basin_volumes_Å3": {"Rb": 31.8, "Ba": 31.4, "Pb": 38.0, "Sb": 54.1}}, "ground_state": {"method": "r²SCAN+rVV10", "program": "our DFT code", "energy_above_hull_meV_per_atom": 0, "magnetic_order": "none"}, "run_times": {"this_property": ["Our DFT code, r²SCAN+rVV10 single point with Bader charges (12 atoms, 84 k-points): 2.0 min on 4 vCPUs (Intel Xeon)."]}}